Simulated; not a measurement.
{"formula": "BaSr2CaSe4", "space_group": "P2/m", "property": "lattice thermal conductivity", "of": {"temperature_K": 600}, "method": {"name": "the phonons' Boltzmann equation with three-phonon, four-phonon and isotope scattering, and wave-like tunnelling between branches, on forces from r²SCAN+rVV10", "program": "The DFT code, phono3py 4.13 and FourPhonon 1.3, with our own scripts for the force constants", "known_error": "In our test of r²SCAN near 300 K on 44 crystals that are bonded in three dimensions, it lay typically 13% above single crystals' measured values and 50% above polycrystals', and one in ten was off by a factor of 2."}, "notes": ["Ba and Sr are ordered here on sites with like surroundings, over which a real sample may mix them at random. The conductivity is the ordered model's. Scattering by disorder is left out, so the disordered alloy's may be several times lower, above all where it mixes unlike masses.", "The conductivity is a mean over directions, for the perfect lattice as it is at 0 K, whether or not that survives to this temperature.", "The force constants were fitted to the forces in 178 randomly displaced supercells, with Born charges found by perturbation theory with r²SCAN.", "The strongest bonds set the cubic forces' share, which says little of a loosely held atom.", "The carriers' medians are weighted by the heat that each mode carries, and that of the free path needn't be the product of the other two. These medians follow whichever modes still carry the heat, so more scattering can raise them.", "Branches are counted from the lowest at each wavevector.", "The phonons' mesh has 1,377 wavevectors, and a listed mode's share of the heat is that of all its equivalent wavevectors together. The modes nearest Γ also stand for the longer waves that the mesh misses, so their shares, and those of the lowest frequencies, depend on the mesh. The four-phonon rates are sampled at random, so the lifetime and share of a mode that is scattered mostly that way can be far off.", "Tunnelling between branches is in the conductivity, and is left out of the shares of the heat and of the medians.", "An element's sites are numbered in the order in which the structure lists them.", "Wavevectors q are in the reciprocal axes of the conventional cell.", "The remaining notes are on the crystal's structure and ground state.", "The gap in r²SCAN+rVV10 is typically 20 to 30% too narrow, by our tests."], "structure": {"cell": {"a": 7.671, "b": 4.43, "c": 7.68, "beta": 109.43}, "sites": [["Ba", "1a", 0, 0, 0], ["Sr", "1e", 0.5, 0.5, 0], ["Sr", "1g", 0.5, 0, 0.5], ["Ca", "1f", 0, 0.5, 0.5], ["Se", "2m", 0.2462, 0, 0.737], ["Se", "2n", 0.2553, 0.5, 0.2639]], "relaxed_in": "r²SCAN+rVV10", "starting_structure": "a calculated one from the Alexandria database"}, "values": {"conductivity_W_per_m_K": 2.4, "conductivity_by_axis_W_per_m_K": {"a": 2.3, "b": 2.5, "c": 2.3}, "isotopically_pure_conductivity_W_per_m_K": 2.4, "conductivity_in_100_nm_grains_W_per_m_K": 1.8, "conductivity_by_axis_within_one_100_nm_grain_W_per_m_K": {"a": 1.7, "b": 1.9, "c": 1.7}, "frequency_below_which_heat_is_carried_in_100_nm_grains_cm-1": {"50%": 58, "90%": 105}, "percent_of_heat_by_the_lowest_three_branches_in_100_nm_grains": 69, "lattice_thermal_diffusivity_mm2_per_s": 1.8, "isochoric_heat_capacity_MJ_per_m3_K": 1.34, "heat_carriers": {"median_free_path_nm": 16, "median_speed_km_per_s": 2.1, "median_lifetime_ps": 7.6, "percent_of_heat_capacity_that_carries_half_the_heat": 2.2}, "frequency_below_which_heat_is_carried_cm-1": {"50%": 48, "90%": 95}, "percent_of_heat_by_frequency_cm-1": {"0 to 20": 16, "20 to 40": 23, "40 to 60": 24, "60 to 80": 20, "80 to 100": 8, "100 to 120": 4, "over 120": 5}, "percent_of_heat_by_branch": {"1": 39, "2": 20, "3": 18, "4": 4, "5": 4, "6": 2, "7 to 24": 13}, "modes_that_carry_the_most_heat": [{"branch": 1, "at": "q = (0, 1/17, 0)", "equivalent_wavevectors": 2, "frequency_cm-1": 10, "speed_km_per_s": 2.1, "lifetime_ps": 360, "percent_of_heat": 3.1}, {"branch": 1, "at": "q = (0, 1/17, 1/9)", "equivalent_wavevectors": 4, "frequency_cm-1": 14, "speed_km_per_s": 2.1, "lifetime_ps": 170, "percent_of_heat": 2.6}, {"branch": 1, "at": "q = (1/9, 1/17, 0)", "equivalent_wavevectors": 4, "frequency_cm-1": 14, "speed_km_per_s": 2.1, "lifetime_ps": 150, "percent_of_heat": 2.4}, {"branch": 2, "at": "q = (1/9, 0, −1/9)", "equivalent_wavevectors": 2, "frequency_cm-1": 13, "speed_km_per_s": 2.1, "lifetime_ps": 220, "percent_of_heat": 2.2}, {"branch": 1, "at": "q = (1/9, 0, −1/9)", "equivalent_wavevectors": 2, "frequency_cm-1": 13, "speed_km_per_s": 2.1, "lifetime_ps": 200, "percent_of_heat": 2.0}, {"branch": 3, "at": "q = (0, 0, 1/9)", "equivalent_wavevectors": 2, "frequency_cm-1": 21, "speed_km_per_s": 4.1, "lifetime_ps": 43, "percent_of_heat": 1.5}, {"branch": 3, "at": "q = (1/9, 0, 0)", "equivalent_wavevectors": 2, "frequency_cm-1": 21, "speed_km_per_s": 4.0, "lifetime_ps": 41, "percent_of_heat": 1.4}, {"branch": 1, "at": "q = (1/9, 1/17, 1/9)", "equivalent_wavevectors": 4, "frequency_cm-1": 20, "speed_km_per_s": 2.1, "lifetime_ps": 89, "percent_of_heat": 1.1}], "heat_capacity_weighted_anharmonic_linewidth_percent_of_frequency": 3.3, "that_linewidth_without_four_phonon_scattering_percent": 1.6, "cubic_forces_at_classical_thermal_displacements_percent_of_harmonic": 26, "four_phonon_percent_of_heat_carrying_phonons_scattering": 16, "tunnelling_percent_of_conductivity": 10}, "ground_state": {"method": "r²SCAN+rVV10", "program": "dft", "energy_above_hull_meV_per_atom": 40, "magnetic_order": "none"}, "notes_on_the_results": {"notes": ["The conductivity would be 28% higher without four-phonon scattering, and unchanged in the relaxation-time approximation.", "Our own correction for the longest sound waves, which phono3py's mesh samples poorly, gives 8% of the conductivity.", "The grains' walls are taken to scatter every phonon. The conductivity in grains includes 0.23 W/(m K) of tunnelling, which was calculated again with the walls' scattering added to the modes' widths. The values by axis within one grain include tunnelling.", "Tunnelling isn't calculated again for the mean values without four-phonon scattering and with one isotope of each element, but is held at 0.23 W/(m K).", "By the fitted force constants, the lowest optical mode at Γ is 65 cm⁻¹, with 49% of its kinetic energy on Se (36% on Se1 and 13% on Se2), 24% on Sr (17% on Sr1) and 24% on Ba; and the lowest mode of the waves that double the cell, at q = (1/2, 0, 1/2), is 44 cm⁻¹, moving the atoms mostly along b, with 42% of its kinetic energy on Ba, 38% on Se (37% on Se2) and 21% on Sr (21% on Sr2). A mode can be low because its atoms are heavy, so these shares needn't show which atom is held most loosely.", "A separate calculation of its harmonic spectrum, by frozen waves, found no imaginary mode at its own wavevectors."]}, "run_times": {"this_property": ["Drawing of randomly displaced supercells: 1 s on 4 vCPUs (AMD EPYC).", "r²SCAN+rVV10 single point, 156 runs: from 7 s (32 atoms, 2×2×2 k-mesh) to 25 s (24 atoms, 3×3×3 k-mesh) on 16 vCPUs, summing to 31 min.", "r²SCAN+rVV10 single point, 26 runs (24 atoms): from 13 s to 20 s (both of those: 2×2×2 k-mesh) on 4 vCPUs (AMD EPYC), summing to 7.5 min.", "r²SCAN DFPT permittivity and Born charges with their ground state (8 atoms, 54 k-points, further k-points of its own for the field's response): 23 s on 16 vCPUs (AMD EPYC).", "phono3py and FourPhonon, phonon Boltzmann transport with three-phonon scattering and randomly sampled four-phonon processes, after a fit of force constants to given forces (8 atoms, 1,377 three-phonon q-points): 5.6 min on 16 vCPUs (AMD EPYC).", "Together these used 10 vCPU-hours."]}}